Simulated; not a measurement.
{"material": "amorphous Zn₆₀In₂₄W₁₆ oxide", "family": "amorphous oxide semiconductors", "design": {"base": "Zn", "second": "W", "second_percent": 16, "third": "In", "third_percent": 24, "fourth": null, "fourth_percent": 0}, "nominal_atomic_percent": {"In": 9.84, "O": 59.02, "W": 6.56, "Zn": 24.59}, "method": "One cell of this glass, which learned potentials quenched from the melt and DFT then relaxed. One cell's values scatter about the glass's. Springs kept the hot anions from pairing. So fast a quench leaves more disorder than a real glass has, and the composition may really crystallise or unmix. VASP then calculated the cells in r²SCAN+rVV10 at one k-point, without spin. A cell counts as relaxed if no force is over 0.15 eV/Å. A learned potential proposes how the ions follow a strain or a field, and directions in which it slides are pinned. That can leave one cell's modulus a fifth too high. The moduli are Voigt's averages, an upper bound. Neighbours are counted within 1.32 times the cation's usual distance to its three nearest anions, and their means are over the cations. The mean bond length averages each kind of bond's median. The formation energy is from the elements' crystals and molecules, whose runs had their own cutoff and k-meshes, with no correction. The electrons' responses are plain r²SCAN's. ε∞ is from our DFT code, by perturbation theory on a 3×3×3 mesh, with the cells as VASP had relaxed them. The ions' part of κ is VASP's, with Born charges from a finite field at one k-point. The spectrum is VASP's, of independent electrons on a 3×3×3 mesh, with the empty bands raised by HSE06's shift. Tauc's line is fitted where α is 30,000 to 200,000 per cm, and no gap is given where it ends well below the cells' lowest transitions. The index is at 633 nm, from our DFT code's ε∞, with that spectrum's dispersion.", "check_against_measurements": {"summary": "Against measurements on dense films and bulk glasses of oxides and oxynitrides, this method's mean error, and its root-mean-square error in a change, were: density 1% low and 5% (45 cases); Young's modulus 18% low and 21% (29 cases); index 1% high and 3% (34 cases); dielectric constant κ 3% low and 37% (76 cases); Tauc gap 13% low and 23% (31 cases, and 1 with no value). Over amorphous materials of all sorts, they were 1% high and 2% for 50 bond lengths, and 1% high and 13% for 53 coordination numbers. No formation energy or thermal conductivity was compared. Those cases had ε∞ from VASP's finite field at one k-point, so the index and κ with our DFT code's ε∞ haven't been compared with measurements.", "properties": {"density": {"bar": "met", "least_change_taken_as_resolved": "12%"}, "Young's modulus": {"bar": "missed, with an error in a change of 21% (23% among films), against a bar of 11% and 64% for predicting no change", "least_change_taken_as_resolved": "26%"}, "refractive index": {"bar": "missed, with an error in a change of 4.1% among films, against a bar of 3.5% and 19% for predicting no change", "least_change_taken_as_resolved": "7%"}, "dielectric constant κ": {"bar": "missed, with an error in a change of 37% (45% among films), against a bar of 15% and 90% for predicting no change", "least_change_taken_as_resolved": "57%"}, "mean bond length": {"bar": "missed, with an error in a change of 2.7% among films, against a bar of 2% and 22% for predicting no change", "least_change_taken_as_resolved": "4%"}, "mean coordination number": {"bar": "missed, with an error in a change of 13% (15% among films), against a bar of 10% and 69% for predicting no change", "least_change_taken_as_resolved": "17%"}}}, "atoms_in_the_cell": {"In": 10, "O": 61, "W": 7, "Zn": 25}, "density_g_per_cm3": 6.418, "youngs_modulus_gpa": 84.419, "mean_coordination": 4.857, "mean_bond_length_angstrom": 2.019, "formation_energy_ev_per_atom": -1.806, "static_dielectric_constant": 17.016, "refractive_index": 2.119, "bulk_modulus_gpa": 98.254, "shear_modulus_gpa": 31.11, "electronic_dielectric_constant": 4.272, "hse06_gap_between_levels_at_gamma_ev": 3.366, "failures": [], "structure_from_the_learned_potential": {"cubic_cell_side_angstrom": 10.968, "positions_angstrom": {"In": [[4.203, 2.072, 5.464], [10.191, 0.649, 4.356], [4.608, 2.763, 10.456], [6.984, 5.908, 10.137], [3.91, 10.489, 0.626], [5.238, 9.949, 4.042], [1.127, 8.993, 1.175], [2.651, 1.617, 2.643], [2.142, 9.783, 4.88], [4.213, 7.541, 10.742]], "O": [[5.656, 1.286, 9.27], [4.376, 0.741, 7.033], [8.993, 10.153, 5.968], [6.193, 0.545, 3.036], [9.362, 10.117, 3.08], [9.743, 7.149, 3.591], [8.81, 3.167, 9.494], [8.5, 10.355, 8.764], [7.463, 5.506, 4.676], [3.859, 3.83, 8.82], [2.563, 8.833, 10.664], [3.503, 9.298, 7.868], [10.462, 7.653, 0.764], [0.555, 1.742, 3.072], [1.391, 8.035, 5.948], [10.214, 2.032, 6.096], [6.534, 3.825, 10.391], [1.542, 5.162, 10.324], [0.736, 0.052, 5.636], [10.585, 10.494, 0.314], [4.341, 1.512, 1.12], [5.107, 6.525, 6.495], [9.241, 7.32, 6.029], [4.082, 4.138, 6.2], [9.524, 4.611, 3.49], [0.591, 3.313, 8.029], [7.745, 1.556, 7.215], [7.676, 1.626, 0.647], [5.185, 9.466, 10.178], [2.846, 6.123, 7.746], [6.803, 3.709, 1.975], [8.628, 5.141, 0.631], [6.323, 4.427, 7.841], [0.869, 5.213, 2.215], [3.517, 0.364, 4.227], [6.254, 9.838, 7.957], [5.966, 6.813, 0.825], [10.6, 6.023, 8.404], [9.982, 2.843, 1.021], [1.887, 3.026, 1.109], [0.706, 0.496, 8.348], [2.917, 6.611, 1.284], [3.276, 0.327, 9.621], [6.195, 2.865, 4.996], [1.658, 8.473, 3.151], [8.988, 4.488, 6.466], [6.464, 10.729, 5.663], [4.053, 4.4, 0.799], [0.27, 5.518, 5.276], [4.577, 9.069, 2.072], [7.567, 9.581, 0.913], [0.13, 8.727, 8.809], [3.903, 3.036, 3.531], [8.111, 7.504, 9.617], [6.811, 8.409, 3.87], [4.756, 6.125, 3.438], [2.191, 2.216, 6.127], [2.004, 10.936, 1.51], [3.89, 8.552, 4.857], [5.041, 6.31, 9.267], [8.627, 1.811, 3.599]], "W": [[4.61, 10.741, 8.497], [8.333, 3.258, 0.323], [2.195, 4.848, 0.937], [0.735, 1.755, 7.014], [7.718, 10.749, 7.098], [4.496, 5.193, 7.752], [9.453, 5.719, 5.15]], "Zn": [[9.874, 6.104, 1.896], [0.238, 1.148, 1.137], [3.51, 7.622, 2.972], [1.877, 9.533, 8.926], [10.903, 3.51, 2.788], [0.699, 7.22, 4.254], [1.37, 5.115, 8.374], [6.922, 2.676, 8.653], [7.164, 1.244, 4.663], [7.201, 9.217, 9.947], [10.898, 7.658, 7.182], [5.548, 5.217, 1.862], [9.373, 9.191, 1.297], [5.555, 2.284, 2.466], [9.788, 4.259, 8.208], [6.47, 8.349, 1.909], [10.298, 10.445, 9.364], [8.714, 8.716, 4.361], [3.367, 7.74, 6.608], [10.042, 7.299, 9.806], [7.841, 3.663, 3.576], [7.012, 4.196, 6.109], [7.873, 0.282, 2.079], [6.049, 6.889, 4.822], [4.1, 4.728, 4.424]]}}, "structure_relaxed_by_dft": {"cubic_cell_side_angstrom": 10.929, "positions_angstrom": {"In": [[4.187, 2.093, 5.423], [10.178, 0.661, 4.341], [4.58, 2.723, 10.369], [6.948, 5.896, 10.052], [3.911, 10.46, 0.601], [5.22, 9.917, 4.011], [1.139, 8.951, 1.145], [2.644, 1.576, 2.637], [2.12, 9.694, 4.849], [4.18, 7.509, 10.637]], "O": [[5.704, 1.237, 9.262], [4.439, 0.796, 7.003], [9.0, 10.108, 5.944], [6.172, 0.558, 3.018], [9.316, 10.115, 3.069], [9.699, 7.161, 3.615], [8.782, 3.166, 9.462], [8.442, 10.353, 8.744], [7.443, 5.479, 4.604], [3.756, 3.792, 8.786], [2.546, 8.829, 10.572], [3.473, 9.316, 7.79], [10.409, 7.625, 0.796], [0.567, 1.758, 3.074], [1.414, 7.912, 5.873], [10.184, 2.015, 6.095], [6.498, 3.813, 10.336], [1.343, 5.186, 10.513], [0.752, 0.029, 5.627], [10.563, 10.505, 0.317], [4.339, 1.521, 1.106], [5.074, 6.503, 6.476], [9.214, 7.285, 6.052], [3.945, 4.173, 6.12], [9.529, 4.685, 3.392], [0.602, 3.268, 8.064], [7.711, 1.553, 7.145], [7.704, 1.599, 0.618], [5.168, 9.425, 10.113], [2.802, 6.115, 7.808], [6.811, 3.686, 1.947], [8.532, 5.183, 0.596], [6.21, 4.338, 7.778], [1.369, 5.104, 2.668], [3.505, 0.351, 4.229], [6.23, 9.768, 7.889], [5.933, 6.785, 0.795], [10.584, 5.978, 8.394], [9.949, 2.943, 1.065], [1.845, 2.981, 1.078], [0.75, 0.448, 8.329], [2.934, 6.626, 1.227], [3.3, 0.383, 9.582], [6.15, 2.842, 4.938], [1.639, 8.418, 3.116], [8.895, 4.452, 6.438], [6.466, 10.656, 5.611], [4.058, 4.365, 0.782], [0.233, 5.421, 5.303], [4.576, 9.061, 2.056], [7.538, 9.556, 0.904], [0.118, 8.686, 8.779], [3.854, 3.03, 3.488], [8.087, 7.491, 9.563], [6.788, 8.361, 3.842], [4.705, 6.078, 3.418], [2.197, 2.191, 6.12], [2.013, 10.877, 1.504], [3.897, 8.502, 4.818], [5.025, 6.27, 9.197], [8.618, 1.843, 3.6]], "W": [[4.623, 10.713, 8.449], [8.295, 3.263, 0.338], [2.253, 4.808, 1.046], [0.747, 1.737, 7.015], [7.7, 10.7, 7.056], [4.43, 5.143, 7.691], [9.394, 5.714, 5.147]], "Zn": [[9.534, 6.199, 1.911], [0.263, 1.238, 1.099], [3.509, 7.602, 2.92], [1.848, 9.565, 8.857], [0.035, 3.571, 2.866], [0.786, 7.006, 4.14], [1.389, 5.051, 8.551], [6.946, 2.643, 8.624], [7.157, 1.237, 4.644], [7.171, 9.191, 9.906], [0.002, 7.587, 7.163], [5.554, 5.204, 1.861], [9.352, 9.208, 1.285], [5.527, 2.3, 2.471], [9.757, 4.239, 8.16], [6.453, 8.307, 1.881], [10.244, 10.396, 9.333], [8.673, 8.72, 4.367], [3.362, 7.704, 6.593], [10.017, 7.248, 9.786], [7.863, 3.671, 3.548], [6.94, 4.168, 6.052], [7.847, 0.297, 2.069], [5.978, 6.853, 4.788], [3.785, 4.756, 4.326]]}}, "run_times": ["r²SCAN response to a field in our DFT code, 4 runs (99 to 103 atoms): 33 to 34 s each on one H100."]}